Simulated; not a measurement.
{"formula": "Ti4PdAl", "space_group": "P4/mmm", "property": "plasma frequency and Fermi velocity", "method": {"name": "r²SCAN", "program": "The DFT code and BoltzTraP2 26.3.1", "known_error": "In our tests on 28 metals, its plasma frequencies missed the measured ones by 13% in the median and were mostly too high, most of all in the magnets Fe and FeSn, at 1.7 and 2.6 times the measured."}, "notes": ["BoltzTraP2 interpolated the bands from 216 irreducible k-points. The sums over the Fermi surface are at 300 K, without spin–orbit coupling. The plasma frequency is Drude's, unscreened. All electrons are taken to have one mean free path λ, which isn't calculated. Correlations that make electrons heavier are left out."], "structure": {"cell": {"a": 3.115, "c": 10.03}, "sites": [["Ti", "2g", 0, 0, 0.3325], ["Ti", "2h", 0.5, 0.5, 0.1633], ["Pd", "1a", 0, 0, 0], ["Al", "1d", 0.5, 0.5, 0.5]], "relaxed_in": "r²SCAN", "starting_structure": "a calculated one from the Alexandria database"}, "values": {"plasma_frequency_eV": 3.94, "rms_fermi_velocity_1e5_m_per_s": 3.94, "resistivity_times_mean_free_path_1e-16_ohm_m2": 13.0, "lowest_plasma_frequency_eV": 2.63, "highest_plasma_frequency_eV": 4.45, "resistivity_times_mean_free_path_along_best_axis_1e-16_ohm_m2": 10.3, "resistivity_times_mean_free_path_along_worst_axis_1e-16_ohm_m2": 26.9}, "ground_state": {"method": "r²SCAN", "program": "dft", "energy_above_hull_meV_per_atom": 28, "magnetic_order": "none"}, "notes_on_the_results": {"notes": ["The plasma frequency is 4.45 eV in the ab plane and 2.63 along c, with a root mean square of 3.94. On their own k-mesh, these sums have 0.62 states per eV and atom at the Fermi level.", "The resistivity times λ is 10.3 × 10⁻¹⁶ Ω m² in the ab plane and 26.9 along c, with a harmonic mean of 13.0."]}, "run_times": {"this_property": ["r²SCAN single point with band energies, 3 runs (6 atoms, 486 k-points): from 15 s (bands at 84 k-points) to 25 s (bands at 320 k-points) on 4 vCPUs (AMD EPYC), summing to 61 s.", "BoltzTraP2, band interpolation and Boltzmann transport, 2 runs (6 atoms, 6 bands): 4 s (84 irreducible k-points) and 4 s (216 irreducible k-points) on 4 vCPUs (AMD EPYC).", "Together these used 4.6 vCPU-minutes."]}}